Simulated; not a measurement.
{"formula": "La5B2O2N4", "space_group": "C2/m", "property": "Bader charges", "method": {"name": "r²SCAN, with Bader's analysis of the density", "program": "our DFT code", "known_error": "In our tests on over 100 crystals, our DFT code's and VASP's mean charges of an element differed by 0.01 e in the median, and by about 0.3 e at most, in perchlorates, where our DFT code's match a calculation with all the electrons."}, "notes": ["Sites are numbered by element in the order of the structure's list, and are given only where an element's atoms differ by 0.05 e or more.", "A Bader charge is not an oxidation state: in a salt it's usually smaller, and in an alloy it also counts how the atoms share the space.", "Our own script averages the atoms' charges, and gives any maximum of the density on a bond between two like atoms of a non-metal or metalloid to those atoms.", "Electrons between the atoms, as in an electride, count as an atom's unless the density has a maximum there."], "structure": {"cell": {"a": 12.494, "b": 3.652, "c": 9.045, "beta": 106.52}, "sites": [["La", "2a", 0, 0, 0], ["La", "4i", 0.3135, 0, 0.1894], ["La", "4i", 0.3768, 0, 0.6206], ["B", "4i", 0.0542, 0, 0.5897], ["O", "4i", 0.346, 0, 0.9222], ["N", "4i", 0.0274, 0, 0.7412], ["N", "4i", 0.1741, 0, 0.5926]], "relaxed_in": "r²SCAN", "starting_structure": "a calculated one, made by putting other elements into a structure from the Materials Project or the Crystallography Open Database and relaxing it with the learned potential PET-OMat"}, "values": {"mean_charges_e": {"La": 1.74, "B": 1.15, "O": -1.46, "N": -2.02}, "charges_of_unlike_sites_e": {"La1": 1.78, "La2": 1.73, "La3": 1.72}, "mean_basin_volumes_Å3": {"La": 20.0, "B": 5.7, "O": 14.7, "N": 14.3}}, "ground_state": {"method": "r²SCAN", "program": "our DFT code", "energy_above_hull_meV_per_atom": 0, "magnetic_order": "none"}, "run_times": {"this_property": ["Our DFT code, r²SCAN single point with Bader charges (13 atoms, 480 k-points): 20 s on 16 vCPUs (AMD EPYC)."]}}